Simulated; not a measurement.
{"formula": "PuIn3", "space_group": "Pm-3m", "property": "magnetic ground state among collinear orders", "method": {"name": "r²SCAN", "program": "dft", "known_error": "On compounds of Ce, Yb and the actinides in our tests, it told rightly whether a magnet has a net moment or is an antiferromagnet in 29 of 41, and gave moments to 30 of 43 that have no magnetic order."}, "notes": ["The moments are spins alone, and a site's is that within a sphere whose radius is about 0.4 of its atom's shortest bond.", "The values with spin–orbit coupling rest on a further run, with no atom moved and the spins started along c. All the others leave it out.", "A partly filled 5f shell has several states in r²SCAN, and a calculation can end in one that is up to 0.1 eV per atom above the lowest, with another gap and another ranking of the magnetic orders. In our tests, r²SCAN's volumes for metals with moments on plutonium ran from 6% too small to 10% too large.", "The moments on plutonium are the spins alone, without the orbital moment, which opposes the spin and is usually as large or larger. The real moments on plutonium, and their order, may be quite different, and in many such metals they vanish. With five 5f electrons plutonium's real moment is about 1 μB at most, and with six it is zero, so a larger spin here doesn't mean a larger real moment.", "The fillings of the 5f orbitals in these states weren't compared, so some of the difference between them may not be a coupling of the spins.", "DFT can miss strong correlation in the 5f bands of plutonium, so the real states at the Fermi level may be quite different.", "r²SCAN can give a metal moments that are too large, or that the real one lacks, and can choose the wrong order."], "caution": "Some of these results are doubtful; see the notes after them.", "values": {"magnetic_order": "antiferromagnetic", "kind_of_order_is_decided_in_this_method": true, "net_moment_μB_per_formula_unit": 0.0, "site_moments_μB": {"Pu": [5.3, -5.3]}, "with_spin_orbit": {"sizes_of_spin_moments_μB": {"Pu": 5.03}}, "without_it_on_the_same_k_points": {"sizes_of_spin_moments_μB": {"Pu": 5.3}}, "list_of_orders_from_another_structure_or_filling": [{"order": "the ground state's order (spins opposed in 2/3 of the Pu–Pu pairs at 4.66 Å)", "energy_meV_per_magnetic_atom": -144}, {"order": "spins opposed in 1/3 of the Pu–Pu pairs at 4.66 Å", "energy_meV_per_magnetic_atom": -41}, {"order": "spins opposed in all of the Pu–Pu pairs at 4.66 Å", "energy_meV_per_magnetic_atom": -7.5}, {"order": "parallel spins", "energy_meV_per_magnetic_atom": 0}]}, "structure": {"cell": {"a": 4.65}, "sites": [["Pu", "1a", 0, 0, 0], ["In", "3c", 0, 0.5, 0.5]], "relaxed_in": "r²SCAN", "starting_structure": "a measured one from the Crystallography Open Database"}, "measured": ["The measured magnetic order is antiferromagnetic, by nuclear quadrupole resonance, at low temperature (Chudo et al., Journal of Physics: Condensed Matter, 2014).", "A real order can be non-collinear, or repeat over a longer distance than any of the few arrangements that are calculated."], "ground_state": {"method": "r²SCAN", "program": "dft", "energy_above_hull_meV_per_atom": 0}, "notes_on_the_results": {"notes": ["By their coarse meshes of k-points, the list's energies can be several meV off.", "The runs in the list of orders had another structure, spin state or filling of the orbitals than the ground state, so their energies don't measure the coupling of its spins.", "Learned potentials relaxed some other structures of this formula and put them higher, and DFT didn't calculate them, so one may still be lower.", "Spins are opposed in 2/3 of the Pu–Pu pairs at 4.65 Å and in 2/3 at 6.58 Å. The spins form alternating (110) layers, 3.3 Å apart.", "This is the lowest state found from four collinear starts. The list's distances and energies, per Pu, are from rougher runs with fewer k-points, on the structure to which parallel spins first relaxed. With the two compared states relaxed and with the full k-points, this state lies 97 meV per Pu below parallel spins.", "Parallel spins gain 46 meV per Pu by a distortion that changes the crystal's symmetry, to which an opposed order led, and the comparison allows for that. Much of that gain may come from another filling of the f orbitals, and not from the atoms' moves.", "In its magnetic order, a distortion strains the crystal by up to 0.3%, which is averaged out in the structure that is given."]}}